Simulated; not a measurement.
{"formula": "SrC2O4·H2O", "space_group": "P-1", "property": "phonon spectrum", "method": {"name": "harmonic phonons by finite displacements in r²SCAN", "program": "Our DFT code for the forces and phonopy 4.13 for the interpolation, with our own scripts for the force constants and sums", "known_error": "In our tests of r²SCAN, 11 of 136 crystals with a measured structure had an imaginary mode, and in 7 crystals whose lowest mode was at 20i to 73i cm⁻¹, VASP's lay within 9 cm⁻¹ of it."}, "notes": ["The force constants are from frozen waves at 8 distinct wavevectors, on a superlattice that is at least 13 Å across.", "The LO–TO splitting is from Born charges and ε∞ found by perturbation theory in our DFT code with r²SCAN.", "The optical frequencies at Γ are without the shift of the longitudinal modes.", "The zone's boundary is listed only where a wave doubles the cell.", "The dispersion's lines are in the reciprocal axes of the conventional cell, and run from Γ up to the wave that doubles the primitive cell. A point with * is interpolated, which is least sure for the lowest branches, and can make a real mode imaginary. At ζ = 0 the longitudinal modes have their shift for that direction.", "A negative frequency is an imaginary one.", "Wavevectors q are in the reciprocal axes of the conventional cell.", "The remaining notes are on the crystal's structure and ground state.", "The gap in r²SCAN is typically 20 to 30% too narrow, by our tests."], "caution": "Some of these results are doubtful; see the notes after them.", "values": {"has_imaginary_modes": true, "most_imaginary_frequency_cm-1": -191, "most_imaginary_at": "Γ", "highest_frequency_cm-1": 3807, "optical_frequencies_at_gamma_cm-1": [-191, 51, 60, 80, 97, 106, 126, 128, 140, 147, 150, 153, 163, 176, 177, 203, 210, 215, 216, 224, 239, 241, 258, 267, 385, 409, 483, 488, 499, 499, 515, 587, 589, 596, 634, 754, 773, 835, 858, 864, 875, 887, 929, 1334, 1345, 1446, 1462, 1618, 1628, 1628, 1636, 1639, 1646, 3226, 3243, 3794, 3803], "highest_longitudinal_frequency_at_gamma_cm-1": 3807, "frequencies_at_zone_boundary_cm-1": {"q = (0, 1/2, 0)": [-190, 34, 47, 60, 85, 91, 97, 105, 113, 118, 121, 132, 142, 158, 158, 170, 177, 180, 192, 205, 216, 216, 224, 230, 243, 273, 282, 383, 401, 471, 487, 498, 508, 524, 591, 596, 601, 632, 757, 779, 827, 858, 863, 885, 892, 924, 1343, 1351, 1446, 1462, 1623, 1630, 1637, 1637, 1655, 1660, 3239, 3242, 3794, 3807], "q = (0, 1/2, 1/2)": [-183, 43, 49, 57, 92, 100, 105, 115, 122, 123, 131, 133, 146, 150, 155, 166, 171, 182, 191, 200, 210, 221, 223, 233, 248, 272, 281, 381, 397, 473, 486, 501, 514, 523, 589, 595, 608, 630, 755, 774, 827, 859, 863, 885, 893, 925, 1335, 1354, 1445, 1462, 1621, 1621, 1637, 1639, 1648, 1680, 3240, 3245, 3794, 3805], "q = (0, 0, 1/2)": [-170, 17, 47, 53, 71, 81, 86, 87, 106, 113, 127, 153, 154, 161, 168, 170, 173, 177, 195, 210, 211, 219, 222, 237, 249, 261, 272, 386, 403, 482, 489, 499, 510, 521, 588, 596, 598, 634, 754, 772, 835, 858, 863, 878, 887, 930, 1334, 1346, 1446, 1461, 1615, 1624, 1636, 1642, 1646, 1691, 3232, 3246, 3794, 3803], "q = (1/2, 0, 1/2)": [-161, 26, 67, 71, 86, 91, 109, 110, 115, 118, 132, 145, 148, 149, 153, 168, 172, 181, 183, 200, 207, 222, 223, 239, 245, 270, 286, 381, 401, 469, 486, 501, 512, 523, 590, 595, 597, 634, 761, 777, 831, 859, 862, 879, 885, 929, 1336, 1352, 1445, 1462, 1619, 1622, 1642, 1643, 1650, 1672, 3242, 3246, 3794, 3803], "q = (1/2, 1/2, 1/2)": [-153, 37, 47, 58, 86, 98, 98, 105, 118, 118, 122, 127, 143, 161, 168, 174, 178, 190, 197, 200, 204, 219, 222, 243, 249, 260, 276, 377, 397, 488, 492, 497, 502, 517, 586, 595, 600, 632, 766, 774, 833, 858, 861, 880, 888, 927, 1338, 1355, 1445, 1462, 1614, 1619, 1644, 1646, 1656, 1682, 3221, 3271, 3795, 3804], "q = (1/2, 1/2, 0)": [-137, 48, 49, 63, 72, 78, 90, 94, 104, 107, 123, 127, 154, 160, 168, 174, 178, 186, 200, 207, 213, 221, 223, 241, 242, 266, 267, 376, 402, 483, 493, 500, 503, 510, 586, 596, 597, 635, 763, 775, 839, 859, 862, 882, 887, 929, 1338, 1351, 1446, 1462, 1616, 1619, 1633, 1642, 1648, 1700, 3220, 3266, 3795, 3804], "q = (1/2, 0, 0)": [-126, 38, 49, 70, 82, 92, 92, 96, 118, 120, 124, 139, 140, 156, 167, 171, 173, 181, 195, 203, 217, 217, 224, 236, 243, 271, 272, 383, 404, 471, 487, 499, 507, 521, 588, 591, 597, 638, 766, 776, 838, 858, 862, 884, 886, 929, 1343, 1349, 1446, 1462, 1616, 1634, 1639, 1641, 1652, 1653, 3239, 3243, 3794, 3803]}, "dispersion_cm-1": {"(ζ, 0, 0)": {"ζ = 0": [-127, 0, 0, 0, 51, 68, 80, 100, 106, 126, 128, 140, 147, 153, 156, 163, 176, 177, 207, 215, 216, 224, 232, 241, 258, 267, 283, 385, 409, 483, 489, 499, 500, 515, 587, 589, 596, 634, 760, 783, 835, 858, 864, 884, 887, 929, 1340, 1353, 1446, 1462, 1628, 1628, 1636, 1639, 1642, 1652, 3236, 3243, 3794, 3803], "ζ = 1/8*": [-127, 12, 25, 35, 57, 72, 80, 99, 105, 121, 132, 140, 146, 153, 158, 163, 176, 177, 206, 213, 217, 224, 228, 243, 256, 268, 281, 385, 408, 483, 485, 499, 502, 517, 587, 589, 596, 634, 761, 782, 835, 858, 863, 884, 886, 929, 1340, 1353, 1446, 1462, 1623, 1632, 1636, 1639, 1643, 1652, 3236, 3243, 3794, 3803], "ζ = 1/4*": [-127, 23, 44, 57, 69, 78, 89, 96, 103, 120, 135, 137, 144, 155, 162, 165, 174, 176, 203, 209, 217, 222, 225, 244, 252, 270, 275, 384, 406, 478, 485, 499, 504, 519, 588, 590, 596, 636, 763, 780, 837, 858, 863, 884, 886, 929, 1341, 1352, 1446, 1462, 1619, 1633, 1638, 1640, 1647, 1653, 3237, 3243, 3794, 3803], "ζ = 1/2": [-126, 38, 49, 70, 82, 92, 92, 96, 118, 120, 124, 139, 140, 156, 167, 171, 173, 181, 195, 203, 217, 217, 224, 236, 243, 271, 272, 383, 404, 471, 487, 499, 507, 521, 588, 591, 597, 638, 766, 776, 838, 858, 862, 884, 886, 929, 1343, 1349, 1446, 1462, 1616, 1634, 1639, 1641, 1652, 1653, 3239, 3243, 3794, 3803]}, "(0, ζ, 0)": {"ζ = 0": [-188, 0, 0, 0, 51, 62, 80, 101, 106, 126, 129, 140, 147, 153, 154, 163, 176, 177, 206, 215, 216, 224, 235, 241, 242, 258, 280, 385, 409, 483, 488, 499, 499, 515, 589, 596, 602, 634, 757, 779, 835, 858, 864, 875, 887, 929, 1340, 1354, 1446, 1462, 1626, 1628, 1636, 1639, 1646, 1662, 3238, 3243, 3794, 3806], "ζ = 1/4*": [-189, 20, 45, 52, 61, 79, 87, 103, 110, 111, 132, 140, 142, 154, 161, 164, 169, 179, 202, 210, 216, 222, 227, 235, 246, 267, 280, 383, 405, 477, 486, 498, 506, 519, 590, 596, 602, 633, 757, 779, 831, 858, 863, 883, 887, 927, 1342, 1353, 1446, 1462, 1624, 1631, 1635, 1638, 1650, 1662, 3238, 3243, 3794, 3807], "ζ = 1/2": [-190, 34, 47, 60, 85, 91, 97, 105, 113, 118, 121, 132, 142, 158, 158, 170, 177, 180, 192, 205, 216, 216, 224, 230, 243, 273, 282, 383, 401, 471, 487, 498, 508, 524, 591, 596, 601, 632, 757, 779, 827, 858, 863, 885, 892, 924, 1343, 1351, 1446, 1462, 1623, 1630, 1637, 1637, 1655, 1660, 3239, 3242, 3794, 3807]}, "(0, 0, ζ)": {"ζ = 0": [-168, 0, 0, 0, 51, 61, 80, 106, 107, 126, 132, 140, 147, 151, 153, 163, 176, 177, 206, 211, 215, 224, 226, 241, 258, 266, 274, 385, 410, 483, 488, 499, 512, 515, 589, 596, 596, 634, 754, 773, 835, 858, 864, 878, 887, 929, 1334, 1347, 1446, 1462, 1619, 1628, 1636, 1639, 1641, 1691, 3232, 3243, 3794, 3803], "ζ = 1/4*": [-169, 10, 29, 51, 56, 65, 82, 97, 113, 121, 132, 142, 149, 156, 160, 165, 173, 177, 198, 211, 217, 223, 228, 240, 252, 263, 272, 385, 406, 482, 489, 499, 511, 518, 589, 596, 597, 634, 754, 773, 835, 858, 863, 878, 887, 930, 1334, 1347, 1446, 1462, 1617, 1626, 1636, 1641, 1643, 1691, 3232, 3244, 3794, 3803], "ζ = 1/2": [-170, 17, 47, 53, 71, 81, 86, 87, 106, 113, 127, 153, 154, 161, 168, 170, 173, 177, 195, 210, 211, 219, 222, 237, 249, 261, 272, 386, 403, 482, 489, 499, 510, 521, 588, 596, 598, 634, 754, 772, 835, 858, 863, 878, 887, 930, 1334, 1346, 1446, 1461, 1615, 1624, 1636, 1642, 1646, 1691, 3232, 3246, 3794, 3803]}}, "density_of_states": {"bin_width_cm-1": 200, "percent_of_modes": [30, 15, 14, 6, 10, 0, 3, 3, 10, 0, 0, 0, 0, 0, 0, 0, 3, 0, 2, 2], "percent_imaginary": 1.7}, "mean_frequency_cm-1": null, "zero_point_energy_meV_per_atom": null, "vibrational_entropy_J_per_K_mol_atoms": null, "isochoric_heat_capacity_J_per_K_mol_atoms": null}, "structure": {"cell": {"a": 6.501, "b": 6.518, "c": 6.522, "alpha": 77.93, "beta": 70.53, "gamma": 71.35}, "sites": [["Sr", "2i", 0.192, 0.1885, 0.4804], ["H", "2i", 0.283, 0.3131, 0.9918], ["H", "2i", 0.3262, 0.513, 0.0543], ["C", "2i", 0.0647, 0.0637, 0.0331], ["C", "2i", 0.3954, 0.6032, 0.5032], ["O", "2i", 0.0716, 0.0261, 0.2275], ["O", "2i", 0.1515, 0.1946, 0.8856], ["O", "2i", 0.2151, 0.572, 0.502], ["O", "2i", 0.3538, 0.357, 0.0824], ["O", "2i", 0.425, 0.7826, 0.5094]], "relaxed_in": "r²SCAN", "starting_structure": "a calculated one from the Materials Cloud three-dimensional crystals database, as copied in the data set Massive Atomic Diversity"}, "ground_state": {"method": "r²SCAN", "program": "our DFT code", "energy_above_hull_meV_per_atom": 56, "magnetic_order": "none"}, "notes_on_the_results": {"notes": ["There are imaginary modes at 8 of the 8 wavevectors that were calculated. The lowest calculated mode is 191i cm⁻¹ at Γ. It has 71% of its kinetic energy on H and 25% on O. H moves furthest. So the crystal would distort at 0 K, unless zero-point motion prevents it. Heat can make such a structure stable, which harmonic phonons can't show.", "The sums over the modes don't count as values, since they need every mode to be real. With every imaginary mode, which is 1.7% of all, taken as a real one of the same size, the sums over the zone give a mean frequency of 771 cm⁻¹, a zero-point energy of 143.3 meV per atom, and at 298 K an entropy of 17.8 and a heat capacity of 14.5 J/(K·mol of atoms). The lowest gap in the spectrum runs from 296 to 376 cm⁻¹."]}, "run_times": {"this_property": ["Our DFT code, r²SCAN single point, 271 runs: from 5 s (20 atoms, 4×4×4 k-mesh) to 16 s (40 atoms, 32 k-points) on 16 vCPUs, summing to 49 min.", "Our DFT code, r²SCAN DFPT permittivity and Born charges with their ground state (20 atoms, 36 k-points, further k-points of its own for the field's response): 13 s on 16 vCPUs (AMD EPYC).", "phonopy, phonon spectrum and thermal properties from given force constants (20 atoms): 10 s on 4 vCPUs (AMD EPYC).", "phonopy, phonon density of states from given force constants (20 atoms): 5 s on 4 vCPUs (AMD EPYC).", "phonopy, phonon dispersion from given force constants (20 atoms): 2 s on 4 vCPUs (AMD EPYC).", "Together these used 13 vCPU-hours."]}}